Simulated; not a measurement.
{"series": "Crystals of Ga with 1 ligand bound by 1 Cl, 2 ligands bound by 2 N", "what_changes": "the ligands, or the crystal's form", "about": "These values are gathered from the members' own records, and the series may have further members that aren't given here. A pair of members is compared in the methods that have both. The methods disagree on it if two put it in opposite orders, each by more than any stated margin, and it's otherwise too close to tell if one is within that margin. Signs are counted likewise. A percentage is null where the mean size is within the margin. Agreement between methods doesn't show that they're right.", "quantities": [{"quantity": "the static energy of sublimation, in kJ/mol", "methods_and_checks": ["Plane-wave PAW DFT in VASP 6.6.1, at 520 eV, without spin–orbit coupling. rev-vdW-DF2 relaxed the crystal, with its cell and in its starting symmetry unless a mode at Γ proved clearly unstable, and the free molecule. r²SCAN-D4, r²SCAN+rVV10 and, in all but the dearest crystals, PBE0-D4 are single points on those structures. The compound is taken to stay this crystal and to evaporate whole: melting, other crystal forms, the loss of a ligand and decomposition weren't calculated, so a value doesn't show that it can be sublimed. In a check against measurements, rev-vdW-DF2 met our marks for enthalpies and temperatures, but missed our mark for changes between like compounds. They're mostly halides, carbonyls, cyclopentadienyls and β-diketonates, with no amide or alkoxide. Some vibrations, single points and gases' shapes were redone after its first scores. On 69 measured crystals the enthalpy's mean error was 13% in rev-vdW-DF2, 13% in r²SCAN-D4, 19% in r²SCAN+rVV10 and 11% in PBE0-D4, with biases of +8%, +3%, +17% and +3%. Part of that is the measurements', as two of one compound differ by 13% on average, in the 39 that have several. In rev-vdW-DF2 the change between 92 like pairs was off by 14 kJ/mol (81% of its mean size), with the right sign in 40 of the 53 changes of 10 kJ/mol or more. On 29, the kelvins at which a measured pressure is reached were off by 8%, 12%, 8% and 12%, in that order of methods, and the pressures by a mean 1.0, 1.6, 1.0 and 1.7 powers of ten. For the 16 metal-organics, hypothetical packings included, log10 of the calculated pressure over the measured one averaged +1.2, +1.9, +0.1 and +2.4, and 9 M(acac)3's entropies of sublimation were 12 to 20% too high, which r²SCAN+rVV10's high enthalpies offset. Hypothetical packings were off by 24% in 25 enthalpies and 15% in 6 temperatures, in rev-vdW-DF2. The worst temperature, ZrBr4's, was off by -44%."], "members": [{"member": "Ga(iPr-amd)2Cl (iPr-amd is CC(C)N=C(C)[N-]C(C)C) in C2/c, COD 7005847", "rev-vdW-DF2": 145.0, "r²SCAN-D4": 131.5, "r²SCAN+rVV10": 151.0, "PBE0-D4": 123.8}, {"member": "Ga(C9H19N2)2Cl (C9H19N2 is CCC(=NC(C)C)[N-]C(C)C) in C2/c, hypothetical, packed as its analogue in COD 7005846", "rev-vdW-DF2": 134.0, "r²SCAN-D4": 119.9, "r²SCAN+rVV10": 139.0, "PBE0-D4": 113.8}, {"member": "Ga(iPr-guan)2Cl (iPr-guan is CC(C)N=C(N(C)C)[N-]C(C)C) in P2_1/c, hypothetical, packed as its analogue in COD 4300830", "rev-vdW-DF2": 142.7, "r²SCAN-D4": 129.5, "r²SCAN+rVV10": 149.9, "PBE0-D4": 120.3}], "agreement": {"margin": 2.0, "all methods": {"on_each_member's_sign": {"agree": 3, "disagree": 0}, "on_each_pair's_order": {"agree": 2, "disagree": 0, "too_close_to_tell": 1}}, "r²SCAN-D4 against rev-vdW-DF2": {"on_each_member's_sign": {"agree": 3, "disagree": 0}, "on_each_pair's_order": {"agree": 2, "disagree": 0, "too_close_to_tell": 1}, "mean_difference": -13.6, "mean_absolute_difference_as_percent_of_the_mean_size": 9.7, "mean_absolute_difference_in_changes_between_members_as_percent_of_their_mean_size": 8.2}, "r²SCAN+rVV10 against rev-vdW-DF2": {"on_each_member's_sign": {"agree": 3, "disagree": 0}, "on_each_pair's_order": {"agree": 2, "disagree": 0, "too_close_to_tell": 1}, "mean_difference": 6.07, "mean_absolute_difference_as_percent_of_the_mean_size": 4.3, "mean_absolute_difference_in_changes_between_members_as_percent_of_their_mean_size": 20.0}, "PBE0-D4 against rev-vdW-DF2": {"on_each_member's_sign": {"agree": 3, "disagree": 0}, "on_each_pair's_order": {"agree": 3, "disagree": 0}, "mean_difference": -21.3, "mean_absolute_difference_as_percent_of_the_mean_size": 15.1, "mean_absolute_difference_in_changes_between_members_as_percent_of_their_mean_size": 20.0}}}]}